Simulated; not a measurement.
{"formula": "ScCd2Sn", "space_group": "P4/mmm", "property": "relaxed structure and formation energy", "method": {"name": "r²SCAN", "program": "dft", "known_error": "On alloys and other crystals with few anions or none in our tests, it missed measured formation enthalpies by 0.05 eV per atom and volumes by 1.5% on average. Its competing phases and elements may have used any of our builds. Put on one zero, their energies agreed within 0.13 meV per atom in nine of ten, but about one magnetic run in fifty ended in another state."}, "notes": ["A learned potential took the relaxation's first steps, and DFT finished it. No distortion of lower symmetry was looked for, except any that an order of spins or orbitals brings, so the crystal may be unstable against one.", "The values with spin–orbit coupling rest on a further run, with no atom moved. All the others leave it out.", "The hull is built from a list of measured and predicted phases of these elements, in the same method. Most of those were relaxed by a learned potential and then loosely by DFT, which in a few left the potential's cell as it was.", "In our tests the cohesive energies of 22 transition metals missed by 0.4 eV per atom on average, and a compound carries its elements' errors in proportion.", "The states at the Fermi level are averaged over about 0.1 eV.", "The formation energy is relative to hcp Sc (ferromagnetic in r²SCAN, unlike the real metal; the moments lower that metal by about 40 meV per Sc atom), hcp Cd and grey Sn.", "Our list of phases has no other structure of this formula, so none was compared.", "r²SCAN puts grey tin, the reference for Sn, about 0.1 eV per atom too far below white tin, the metal (against the real difference in Mehl et al., arXiv:2010.07168). So a metal's formation energy can be about 0.1 eV too high for each Sn atom, as our fit to measured intermetallics also finds, with a wide scatter. That changes its energy above the hull only where elemental Sn is a competing phase."], "values": {"formation_energy_eV_per_atom": -0.359, "energy_above_hull_meV_per_atom": 0, "cohesive_energy_eV_per_atom": 2.72, "band_gap_eV": 0.0, "states_at_fermi_level_per_eV_per_atom": 0.31, "unenhanced_sommerfeld_coefficient_mJ_per_K2_per_mol_of_atoms": 0.74, "density_g_per_cm3": 7.42, "volume_Å3_per_atom": 21.73, "magnetic_order": "none", "formation_energy_with_spin_orbit_eV_per_atom": -0.359, "band_gap_with_spin_orbit_eV": 0.0, "states_at_fermi_level_with_spin_orbit_per_eV_per_atom": 0.32, "dimensions_of_bonding": 3, "is_polar": false, "nearest_neighbours_Å": {"Cd–Cd": 3.05, "Sc–Sn": 3.05}, "neighbours": {"Sc": "4 Sn at 3.05 Å and 8 Cd at 3.18 Å [cuboctahedron]", "Cd": "4 Cd at 3.05 Å, 4 Sc at 3.18 Å and 4 Sn at 3.18 Å [cuboctahedron]", "Sn": "4 Sc at 3.05 Å and 8 Cd at 3.18 Å [cuboctahedron]"}, "lowest_mixture_of_other_formulas": [{"formula": "ScSn", "space_group": "I4_1/amd", "share_of_atoms": 0.5, "formation_energy_eV_per_atom": -0.695, "structure_is_by_analogy": true}, {"formula": "Cd", "share_of_atoms": 0.5}], "energy_above_that_mixture_meV_per_atom": -11}, "structure": {"cell": {"a": 4.318, "c": 4.661}, "sites": [["Sc", "1a", 0, 0, 0], ["Cd", "2e", 0, 0.5, 0.5], ["Sn", "1c", 0.5, 0.5, 0]], "relaxed_in": "r²SCAN", "before_relaxation": {"source": "a calculated one from the Open Quantum Materials Database", "space_group": "P4/mmm", "cell": {"a": 4.328, "c": 4.697}, "sites": [["Sc", "1a", 0, 0, 0], ["Cd", "2e", 0, 0.5, 0.5], ["Sn", "1c", 0.5, 0.5, 0]]}}, "notes_on_the_results": {"notes": ["The relaxed crystal is itself among the listed phases, one from OQMD.", "No lower state came from starting with parallel or opposed spins."]}, "run_times": {"relaxation_and_ground_state": ["The learned potential PET-MAD, first guess at the structure, which DFT may not use (4 atoms): 8 s on 4 vCPUs (AMD EPYC).", "r²SCAN single point, 13 runs: from 4 s (4 atoms, 360 k-points, light settings) to 22 s (8 atoms, 192 k-points, spin-polarised, light settings) on 4 vCPUs (Intel Xeon), summing to 2.3 min.", "r²SCAN relaxation (4 atoms, 432 k-points, 5 steps): 11 s on 4 vCPUs (Intel Xeon).", "r²SCAN relaxation (4 atoms, 2,366 k-points, 6 steps): 10 s on 16 vCPUs (Intel Xeon).", "r²SCAN single point with band energies (4 atoms, 490 k-points, bands at 242 k-points): 9 s on 4 vCPUs (Intel Xeon).", "r²SCAN single point with density of states (4 atoms, 13×13×13 k-mesh): 19 s on 4 vCPUs (Intel Xeon).", "r²SCAN+SOC single point with density of states (4 atoms, 13×13×13 k-mesh): 29 s on 16 vCPUs (Intel Xeon).", "Together these used 23 vCPU-minutes."]}}